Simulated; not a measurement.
{"material": "Cr₃Ga on c-BN(110)", "family": "contacts to nitride semiconductors", "design": {"semiconductor": "c-BN", "face": "(110)", "contact": "Cr3Ga"}, "name": "Cr₃Ga on c-BN(110)", "semiconductor": "c-BN", "semiconductor_face": "(110)", "contact": "Cr3Ga", "contact_structure": "relaxed from COD 1524415", "contact_space_group": "Pm-3n", "spin": "none, so any magnetic order is left out", "terminating_element": null, "segregated_element": null, "method": "Periodic cells of alternating semiconductor and contact, each with two interfaces and its own orientation of the contact, which takes the strain. The learned potential PET-MAD chose each cell's endings and arrangement. Our DFT code then relaxed all but the semiconductor's middle in r²SCAN (PAW, 480 eV). A barrier joins r²SCAN's Fermi level to the bulk's HSE06 band edges through the electrostatic potential in that middle, with spin–orbit coupling in the valence edge. It and the interface energy are means of the cell's two interfaces. The interface energy is against the bulk semiconductor and the strained contact, whose strain energy is the learned potential's, at the chemical potentials given, which are in the middle of any range that is left free, and against the pure element for any added atoms. That with no reservoir has each cell at the potentials that favour it least, of those that the two crystals allow. A relaxation has settled once its forces are under 0.12 eV/Å and the next step promises under 0.03 eV, or once they are under 0.35 eV/Å and two steps have gained under 0.03 eV.", "check_against_measurements": {"summary": "This method failed its comparison with measurements on such contacts. Against published electron barriers of 13 contacts on GaN and AlN, it was 1.16 eV off (root mean square), though studies of n-type and p-type layers differ by more than that among themselves. Within one study, the difference between two contacts was 1.00 eV off, which is worse than the 0.42 eV of predicting none. AlGaN₂, BN, most compounds and interface energies are unchecked. That comparison came before the search was made to favour stoichiometric faces, and a rerun of most of its cases was still worse than predicting none. The calculated gaps of GaN and AlN are 3.15 and 5.61 eV, against a measured 3.43 (Liu et al., MRS Proceedings) and 6.02 (Physical Review B 82, 075208, 2010). So these values are this method's, and aren't known to be a real contact's.", "properties": {}}, "notes": ["with one cell, the barrier is that of the arrangement found, and another search could give a different one", "every interface is clean and at 0 K; the search lets the outer 3 to 4 Å of each crystal mix, which for a reactive metal can take up most or all of the contact, as that may be only 11 Å thick", "the search is short and can miss the lowest arrangement, and the barriers have no image lowering or band bending", "the k-mesh is shifted to leave out the zone's centre, so states at a band's very edge aren't sampled; a negative barrier means that the Fermi level lies in the band, and its size is rough", "VASP supplied the band edges' small steps from the k-mesh to the true extrema, and the spin–orbit shift", "in choosing the cells, any more or less N than a stoichiometric face has was priced at whichever end of the semiconductor's range of chemical potentials favours it least"], "electron_barrier_eV": 3.12, "hole_barrier_eV": 2.67, "hse06_band_gap_eV": 5.78, "interface_energy_J_per_m2": 4.08, "interface_energy_with_no_reservoir_J_per_m2": 4.1, "values_are": "means over the cells", "cells_without_a_result": 0, "barrier_standard_error_eV": 0.27, "barrier_standard_error_is": "from the 0.27 eV by which such a contact's cells usually scatter", "chemical_potentials_against_the_elements_eV": {"B": -1.32, "N": -1.32, "Cr": -0.03, "Ga": -0.1}, "cells": [{"contact_face": "(110)", "contact_strains_percent": [-2.8, -2.8], "area_angstrom2": 27.7, "formula": "B48Cr26Ga8N48", "electron_barrier_eV": 3.12, "hole_barrier_eV": 2.67, "interface_energy_J_per_m2": 4.08, "k_mesh": [6, 4, 1], "largest_force_eV_per_angstrom": 0.284, "relaxation_settled": true, "thickest_mixed_layer_angstrom": 0.0, "contact_atoms": 34, "contact_atoms_over_3.6_angstrom_from_the_semiconductors": 22, "structure_from_the_learned_potential": {"lattice_angstrom": [[2.555, 3.613, 0.0], [-5.11, 3.613, 0.0], [2.546, -0.007, 34.926]], "species": ["Cr", "Cr", "Cr", "Cr", "Ga", "Ga", "Cr", "Cr", "Cr", "Cr", "N", "B", "N", "B", "N", "B", "N", "B", "B", "B", "N", "N", "B", "N", "N", "N", "B", "B", "B", "N", "B", "B", "N", "N", "B", "N", "B", "N", "N", "B", "N", "N", "N", "B", "B", "B", "N", "N", "N", "B", "B", "B", "N", "N", "N", "B", "B", "B", "N", "N", "N", "B", "B", "B", "N", "N", "N", "B", "B", "B", "N", "N", "N", "B", "B", "B", "B", "N", "N", "N", "B", "B", "N", "N", "B", "B", "B", "N", "B", "B", "N", "N", "N", "B", "N", "N", "B", "B", "B", "N", "B", "N", "B", "N", "B", "N", "Cr", "Cr", "Cr", "Cr", "Ga", "Ga", "Cr", "Cr", "Cr", "Cr", "Cr", "Cr", "Ga", "Ga", "Cr", "Cr", "Cr", "Cr", "Cr", "Cr", "Ga", "Ga", "Cr", "Cr"], "cartesian_positions_angstrom": [[0.062, 3.616, -14.222], [-1.219, 1.808, -14.206], [-3.792, 4.97, -13.37], [-1.204, 5.896, -13.341], [-1.746, 3.572, -12.556], [1.851, 3.689, -12.518], [0.016, 2.196, -11.456], [0.041, 5.09, -11.396], [-2.526, 5.408, -11.258], [-3.748, 3.618, -11.056], [-2.593, 2.659, -9.575], [-1.262, 1.892, -9.55], [0.015, 2.697, -9.542], [1.277, 1.86, -9.526], [-2.501, 6.291, -9.512], [-1.265, 5.402, -9.456], [-1.268, 0.901, -8.333], [0.02, 3.614, -8.31], [0.01, 0.014, -8.3], [-2.55, 3.602, -8.292], [-3.82, 4.507, -8.296], [-1.271, 4.464, -8.279], [-1.265, 1.803, -7.019], [-2.548, 2.699, -7.025], [0.014, 2.703, -7.023], [-2.541, 6.33, -7.016], [1.294, 1.811, -7.007], [-1.269, 5.41, -6.997], [-2.546, 3.605, -5.738], [-1.271, 0.9, -5.749], [0.008, 3.608, -5.744], [0.006, -0.005, -5.732], [-3.824, 4.512, -5.74], [-1.272, 4.513, -5.732], [-1.275, 1.803, -4.469], [-2.551, 2.703, -4.469], [1.281, 1.803, -4.461], [-2.557, 6.316, -4.464], [0.002, 2.7, -4.474], [-1.275, 5.424, -4.46], [-1.278, 4.517, -3.194], [-3.832, 4.517, -3.194], [-1.278, 0.903, -3.194], [-2.555, 3.613, -3.194], [-5.11, 3.613, -3.194], [0.0, 3.613, -3.194], [-2.555, 2.71, -1.916], [-2.555, 6.323, -1.916], [0.0, 2.71, -1.916], [-1.278, 5.42, -1.916], [1.278, 1.807, -1.916], [-1.278, 1.807, -1.916], [-1.278, 4.517, -0.639], [-3.832, 4.517, -0.639], [-1.278, 0.903, -0.639], [-2.555, 3.613, -0.639], [0.0, 0.0, -0.639], [0.0, 3.613, -0.639], [-2.555, 2.71, 0.639], [-2.555, 6.323, 0.639], [0.0, 2.71, 0.639], [-1.278, 5.42, 0.639], [-3.832, 5.42, 0.639], [-1.278, 1.807, 0.639], [-1.278, 4.517, 1.916], [-3.832, 4.517, 1.916], [-1.278, 0.903, 1.916], [-2.555, 3.613, 1.916], [-5.11, 3.613, 1.916], [0.0, 3.613, 1.916], [-2.555, 2.71, 3.194], [-2.555, 6.323, 3.194], [0.0, 2.71, 3.194], [-1.278, 5.42, 3.194], [1.278, 1.807, 3.194], [-1.278, 1.807, 3.194], [-0.004, 3.616, 4.468], [-3.837, 4.514, 4.476], [-1.281, 0.902, 4.473], [-1.282, 4.519, 4.47], [-0.004, 0.001, 4.468], [-2.556, 3.616, 4.468], [-0.0, 2.703, 5.74], [-2.548, 2.708, 5.744], [-1.276, 1.797, 5.745], [1.28, 1.802, 5.748], [-1.274, 5.422, 5.743], [-2.556, 6.326, 5.752], [-0.013, 3.608, 6.997], [-2.554, 3.621, 7.006], [-1.284, 4.522, 7.018], [-3.831, 4.51, 7.024], [-1.291, 0.887, 7.025], [-0.002, 0.002, 7.026], [-0.018, 2.657, 8.272], [-2.553, 2.709, 8.292], [-1.296, 1.792, 8.288], [-1.278, 5.444, 8.293], [1.28, 1.815, 8.308], [-2.56, 6.324, 8.335], [-0.01, 3.592, 9.451], [-1.23, 4.498, 9.508], [-2.571, 3.689, 9.517], [-3.846, 4.514, 9.542], [-0.002, 0.084, 9.553], [1.217, 4.455, 9.563], [-2.481, 1.815, 11.052], [-1.261, 3.601, 11.254], [1.303, 3.279, 11.393], [-3.826, 3.995, 11.46], [-1.992, 5.49, 12.517], [-0.482, 1.761, 12.554], [0.064, 4.082, 13.339], [-2.527, 3.16, 13.365], [-5.062, 3.611, 14.202], [-3.783, 5.415, 14.218], [-1.237, 4.963, 14.956], [-1.228, 2.267, 14.966], [0.679, 3.625, 15.82], [-3.142, 3.601, 15.832], [0.052, 1.355, 16.658], [-2.516, 5.871, 16.656], [-2.506, 1.804, 17.461], [-1.229, 3.61, 17.462], [1.329, 3.162, 18.264], [-3.792, 4.064, 18.267], [-1.864, 5.407, 19.092], [-0.598, 1.817, 19.103], [-2.513, 3.154, 19.968], [0.049, 4.073, 19.958]]}, "structure_relaxed_in_r2scan": {"lattice_angstrom": [[2.555, 3.613, 0.0], [-5.11, 3.613, 0.0], [2.549, -0.002, 34.986]], "species": ["Cr", "Cr", "Cr", "Cr", "Ga", "Ga", "Cr", "Cr", "Cr", "Cr", "N", "B", "N", "B", "N", "B", "N", "B", "B", "B", "N", "N", "B", "N", "N", "N", "B", "B", "B", "N", "B", "B", "N", "N", "B", "N", "B", "N", "N", "B", "N", "N", "N", "B", "B", "B", "N", "N", "N", "B", "B", "B", "N", "N", "N", "B", "B", "B", "N", "N", "N", "B", "B", "B", "N", "N", "N", "B", "B", "B", "N", "N", "N", "B", "B", "B", "B", "N", "N", "N", "B", "B", "N", "N", "B", "B", "B", "N", "B", "B", "N", "N", "N", "B", "N", "N", "B", "B", "B", "N", "B", "N", "B", "N", "B", "N", "Cr", "Cr", "Cr", "Cr", "Ga", "Ga", "Cr", "Cr", "Cr", "Cr", "Cr", "Cr", "Ga", "Ga", "Cr", "Cr", "Cr", "Cr", "Cr", "Cr", "Ga", "Ga", "Cr", "Cr"], "cartesian_positions_angstrom": [[0.042, 3.615, -14.267], [-1.229, 1.789, -14.244], [-3.798, 4.949, -13.375], [-1.238, 5.877, -13.36], [-1.759, 3.544, -12.578], [1.806, 3.691, -12.526], [-0.025, 2.182, -11.472], [0.011, 5.083, -11.359], [-2.524, 5.405, -11.276], [-3.771, 3.614, -11.08], [-2.605, 2.667, -9.573], [-1.266, 1.901, -9.56], [-0.004, 2.728, -9.572], [1.263, 1.879, -9.539], [-2.506, 6.315, -9.525], [-1.282, 5.424, -9.458], [-1.277, 0.916, -8.332], [0.008, 3.627, -8.322], [-0.002, 0.028, -8.304], [-2.568, 3.608, -8.301], [-3.832, 4.519, -8.299], [-1.286, 4.474, -8.279], [-1.28, 1.814, -7.031], [-2.569, 2.702, -7.019], [0.004, 2.712, -7.022], [-2.559, 6.335, -7.013], [1.281, 1.815, -7.016], [-1.292, 5.414, -7.008], [-2.559, 3.618, -5.745], [-1.277, 0.911, -5.751], [-0.0, 3.622, -5.746], [0.0, 0.011, -5.742], [-3.83, 4.52, -5.746], [-1.284, 4.522, -5.734], [-1.277, 1.814, -4.47], [-2.557, 2.714, -4.473], [1.272, 1.815, -4.472], [-2.553, 6.327, -4.471], [-0.004, 2.72, -4.47], [-1.277, 5.425, -4.459], [-1.278, 4.517, -3.194], [-3.832, 4.517, -3.194], [-1.278, 0.903, -3.194], [-2.555, 3.613, -3.194], [-5.11, 3.613, -3.194], [0.0, 3.613, -3.194], [-2.555, 2.71, -1.916], [-2.555, 6.323, -1.916], [0.0, 2.71, -1.916], [-1.278, 5.42, -1.916], [1.278, 1.807, -1.916], [-1.278, 1.807, -1.916], [-1.278, 4.517, -0.639], [-3.832, 4.517, -0.639], [-1.278, 0.903, -0.639], [-2.555, 3.613, -0.639], [0.0, 0.0, -0.639], [0.0, 3.613, -0.639], [-2.555, 2.71, 0.639], [-2.555, 6.323, 0.639], [0.0, 2.71, 0.639], [-1.278, 5.42, 0.639], [-3.832, 5.42, 0.639], [-1.278, 1.807, 0.639], [-1.278, 4.517, 1.916], [-3.832, 4.517, 1.916], [-1.278, 0.903, 1.916], [-2.555, 3.613, 1.916], [-5.11, 3.613, 1.916], [0.0, 3.613, 1.916], [-2.555, 2.71, 3.194], [-2.555, 6.323, 3.194], [0.0, 2.71, 3.194], [-1.278, 5.42, 3.194], [1.278, 1.807, 3.194], [-1.278, 1.807, 3.194], [0.001, 3.611, 4.464], [-3.83, 4.518, 4.469], [-1.283, 0.905, 4.468], [-1.278, 4.515, 4.473], [-0.002, 0.004, 4.474], [-2.557, 3.608, 4.475], [-0.003, 2.707, 5.739], [-2.553, 2.707, 5.754], [-1.28, 1.802, 5.746], [1.281, 1.806, 5.75], [-1.28, 5.426, 5.747], [-2.555, 6.327, 5.754], [-0.006, 3.608, 7.008], [-2.547, 3.622, 7.02], [-1.276, 4.531, 7.026], [-3.825, 4.516, 7.032], [-1.284, 0.899, 7.033], [0.002, 0.006, 7.03], [-0.006, 2.677, 8.286], [-2.552, 2.717, 8.306], [-1.285, 1.81, 8.309], [-1.277, 5.453, 8.315], [1.289, 1.83, 8.322], [-2.55, 6.342, 8.333], [-0.001, 3.624, 9.462], [-1.228, 4.506, 9.528], [-2.567, 3.688, 9.543], [-3.833, 4.536, 9.567], [0.013, 0.102, 9.559], [1.23, 4.48, 9.576], [-2.496, 1.809, 11.082], [-1.246, 3.597, 11.278], [1.287, 3.274, 11.357], [-3.858, 3.986, 11.472], [-2.03, 5.495, 12.526], [-0.484, 1.735, 12.578], [0.036, 4.068, 13.36], [-2.525, 3.14, 13.375], [-5.066, 3.594, 14.244], [-3.794, 5.419, 14.267], [-1.234, 4.96, 14.966], [-1.227, 2.261, 14.995], [0.674, 3.628, 15.851], [-3.135, 3.597, 15.851], [0.055, 1.352, 16.686], [-2.516, 5.872, 16.688], [-2.509, 1.801, 17.496], [-1.232, 3.608, 17.489], [1.332, 3.158, 18.3], [-3.794, 4.065, 18.298], [-1.858, 5.404, 19.135], [-0.604, 1.822, 19.135], [-2.513, 3.153, 20.02], [0.05, 4.068, 19.991]]}}], "run_times": ["structure search with the learned potential PET-MAD (130 atoms): 1,181 s on 16 vCPUs (AMD EPYC).", "r²SCAN relaxation in our DFT code (130 atoms): 178 s on 16 vCPUs (Intel Xeon).", "r²SCAN single point in our DFT code (130 atoms): 656 s on 16 vCPUs (Intel Xeon)."]}